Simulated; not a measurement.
{"material": "Ag(111) on SiO₂(111) (α-cristobalite structure)", "family": "metal films on oxides and halides", "design": {"metal": "Ag(111)", "substrate": "cristobalite-SiO2(111)"}, "interface": "Ag(111) on SiO₂(111) (α-cristobalite structure)", "metal_structure": "fcc", "model": "A clean film on a clean face, at 0 K. It is strained to a common cell with at least six of its atoms to a layer, and never to a smaller one or a multiple of that, even where the two lattices match, so it usually meets the face at many different sites. The work of adhesion is the work to part them, or twice the metal's surface energy if that is less. The contact angle follows from it by the Young–Dupré equation.", "method": "r²SCAN+rVV10 with PAW, in the DFT code. The learned potential PET-MAD searched for the face's reconstruction and the film's placing, and DFT relaxed the lowest that it found, with the ceramic's lower half held and the film's outer layers rigid. There is no dipole correction. The film was laid on two reconstructions. The first is from a search of the face's smallest cell, and the second is the lowest that fits this cell from further searches, of larger cells too. The work is counted from the more stable interface, which is the second, to the lower of the two bare slabs and of the two free films. The structures, the distances and the work before the sides relax are that interface's. Each material's crystal, the ceramic's surface energy and the metal's were calculated once beforehand, and aren't among this design's timed runs. The crystals are from the DFT code, and a surface energy whose method isn't given above is from the DFT code.", "check_against_measurements": {"summary": "The work of adhesion was compared with published wetting, mostly read at second hand (Harding 1970, Ogino 1973, Li 1992, Gladkikh 2015, and others). Nearly all is of liquid drops, whose works were divided by 0.78, the median ratio of the liquids' measured tensions to the calculated surface energies. On 46 pairs, changes were 0.73 J/m² off, against 0.84 for predicting none, but changes of substrate alone were no better than predicting none, and Fe, Co and Ni on silica came out about 1 J/m² too low. So the least change is supported only for a change of metal. A single contact angle, fitted to all pairs, does better, at 0.60. Pairs that reacted in the laboratory were left out, though some are allowed here, such as Ti on MgO. The angle was not scored, and the height and the barrier are unchecked. Three pairs that were found later, on Y₂O₃ and BaTiO₃, were missed by 0.4 to 0.6 J/m², and leave those figures nearly as they are. Only 16 of the listed crystals were compared, so the rest are unchecked, as are films of Sb, Bi and compounds.", "properties": {"work of adhesion": {"bar": "missed, with an error in a change of 0.73 J/m² where at most 0.45 was allowed, and 73% of signs right where 80% were needed", "least_change_taken_as_resolved": "0.8 J/m²"}}, "failed": {"a work of adhesion's change between two substrates": "an error in a change of 0.68 J/m², against a bar of 0.45 and 0.60 for predicting no change"}}, "caution": "Some of these results are doubtful; see the notes after them.", "work_of_adhesion_J_per_m2": 0.27, "work_to_part_J_per_m2": 0.27, "work_to_part_before_sides_relax_J_per_m2": 0.27, "work_to_part_by_PET_MAD_J_per_m2": 0.13, "given_back_as_sides_relax_J_per_m2": {"film": 0.0, "ceramic": 0.0}, "contact_angle_degrees": 141, "metal_surface_energy_J_per_m2": 1.24, "ceramic_surface_energy_mean_of_both_faces_J_per_m2": null, "first_layer_above_highest_ceramic_atom_angstrom": 2.75, "first_layer_to_nearest_ceramic_atom": {"Ag–Si": {"least_angstrom": 3.72, "mean_angstrom": 4.14, "film_atoms": 15, "film_atoms_near_the_least": 8, "near_means_within_angstrom": 0.35}, "Ag–O": {"least_angstrom": 2.84, "mean_angstrom": 3.43, "film_atoms": 15, "film_atoms_near_the_least": 6, "near_means_within_angstrom": 0.35}}, "in_the_top_angstrom_of_a_cell_of_the_bare_face": "6 O and 4 Si, over the 2 cells that the film spans, for the reconstruction under the film", "area_angstrom2": 105.0, "film_principal_strains": [0.041, -0.0648], "angle_as_laid_between_film_shortest_in_plane_bond_and_face_shortest_repeat_degrees": 0.0, "k_mesh": [3, 2, 1], "electron_barrier_with_HSE06_edges_eV": 2.51, "ceramic_HSE06_gap_on_its_mesh_eV": 7.63, "barrier_range_over_the_middle_atoms_eV": 0.47, "barrier_definition": "The bulk's HSE06 conduction edge, lined up on the electrostatic potential at the slab's middle atoms, less the slab's r²SCAN+rVV10 Fermi level. The range is the span of those atoms' line-ups. That span is between single sites of a thin, relaxed slab, and isn't the mean's error. In 173 test designs the innermost atoms alone moved the mean by at most about 0.25 eV.", "crystals": ["SiO₂ is indexed in P41212, with a = 4.897 Å, c = 6.746 Å, as DFT relaxed it. It started from the Crystallography Open Database's entry 9009686, which PET-MAD relaxed first."], "structure_relaxed_by_PET_MAD": {"cell_angstrom": [[3.463, 7.583, 0.0], [-10.388, 7.583, 0.0], [0.0, 0.0, 32.547]], "elements": ["Si", "Si", "O", "O", "O", "O", "O", "O", "Si", "Si", "O", "O", "O", "O", "O", "O", "Si", "Si", "O", "O", "Si", "Si", "O", "O", "Si", "Si", "O", "O", "O", "O", "O", "O", "Si", "Si", "O", "O", "O", "O", "O", "O", "Si", "Si", "O", "O", "Si", "Si", "O", "O", "Si", "Si", "O", "O", "O", "O", "O", "O", "Si", "Si", "O", "O", "O", "O", "O", "O", "Si", "Si", "O", "O", "Si", "Si", "O", "O", "Si", "Si", "O", "O", "O", "O", "O", "O", "Si", "Si", "O", "O", "O", "O", "O", "O", "Si", "Si", "O", "O", "Si", "Si", "O", "O", "Ag", "Ag", "Ag", "Ag", "Ag", "Ag", "Ag", "Ag", "Ag", "Ag", "Ag", "Ag", "Ag", "Ag", "Ag", "Ag", "Ag", "Ag", "Ag", "Ag", "Ag", "Ag", "Ag", "Ag", "Ag", "Ag", "Ag", "Ag", "Ag", "Ag", "Ag", "Ag", "Ag", "Ag", "Ag", "Ag", "Ag", "Ag", "Ag", "Ag", "Ag", "Ag", "Ag", "Ag", "Ag", "Ag", "Ag", "Ag", "Ag", "Ag", "Ag", "Ag", "Ag", "Ag", "Ag", "Ag", "Ag", "Ag", "Ag", "Ag"], "positions_angstrom": [[-5.518, 10.136, 6.587], [-2.056, 2.553, 6.587], [-5.874, 11.367, 5.529], [-2.411, 3.784, 5.529], [-0.776, 6.009, 5.5], [-7.701, 6.009, 5.5], [-4.474, 8.885, 6.311], [-1.011, 1.303, 6.311], [-5.589, 12.96, 5.773], [-2.127, 5.378, 5.773], [-6.952, 9.458, 6.882], [-0.026, 9.458, 6.882], [-1.386, 3.483, 7.754], [-4.848, 11.066, 7.754], [-6.877, 13.843, 6.253], [-3.414, 6.26, 6.253], [3.191, 7.64, 7.12], [-3.734, 7.64, 7.12], [1.288, 3.142, 7.768], [-2.175, 10.724, 7.768], [-8.193, 9.394, 7.914], [-1.268, 9.394, 7.914], [-9.209, 8.147, 7.672], [-2.284, 8.147, 7.672], [0.019, 3.789, 8.517], [-3.444, 11.372, 8.517], [0.3, 5.366, 8.651], [-6.625, 5.366, 8.651], [2.214, 7.22, 8.347], [-4.711, 7.22, 8.347], [-7.479, 9.394, 9.36], [-0.554, 9.394, 9.36], [1.39, 6.3, 9.413], [-5.535, 6.3, 9.413], [-0.203, 3.077, 9.958], [-3.666, 10.66, 9.958], [2.387, 5.367, 10.265], [-4.538, 5.367, 10.265], [0.516, 7.231, 10.412], [-6.409, 7.231, 10.412], [-6.932, 8.723, 10.718], [-0.007, 8.723, 10.718], [-5.673, 12.137, 10.861], [-2.21, 4.555, 10.861], [-1.303, 3.244, 11.119], [-4.766, 10.826, 11.119], [-5.673, 9.515, 11.377], [-2.21, 1.932, 11.377], [-6.925, 12.921, 11.508], [-3.463, 5.339, 11.508], [-2.977, 6.813, 11.929], [-6.436, 14.391, 11.939], [-8.06, 8.682, 11.834], [-1.141, 8.691, 11.829], [-0.592, 3.443, 12.587], [-4.064, 11.026, 12.593], [-8.954, 7.782, 12.791], [-2.035, 7.789, 12.782], [-7.748, 12.285, 12.756], [-4.288, 4.712, 12.76], [-1.144, 6.924, 13.848], [-8.067, 6.919, 13.864], [0.563, 1.266, 13.592], [-2.91, 8.849, 13.587], [-0.1, 2.681, 13.914], [-3.567, 10.265, 13.92], [2.109, 6.172, 15.03], [-4.815, 6.168, 15.049], [-8.103, 12.255, 14.325], [-4.638, 4.674, 14.33], [1.005, 3.702, 14.602], [-2.457, 11.284, 14.604], [-1.134, 7.069, 15.461], [-8.065, 7.062, 15.478], [-7.01, 8.286, 15.853], [-0.09, 8.302, 15.832], [-1.328, 2.191, 14.9], [-4.788, 9.777, 14.922], [-6.729, 11.718, 15.018], [-3.26, 4.139, 15.015], [-5.65, 9.178, 16.166], [-2.189, 1.604, 16.148], [-1.131, 5.494, 16.086], [-4.612, 13.071, 16.108], [-4.824, 8.02, 17.007], [2.084, 8.023, 16.992], [-5.797, 10.586, 17.075], [-2.312, 3.008, 17.06], [-5.941, 12.094, 16.387], [-2.455, 4.514, 16.376], [-9.521, 7.587, 15.957], [-2.59, 7.59, 15.949], [-3.971, 6.825, 16.307], [2.94, 6.828, 16.297], [-3.498, 5.513, 17.211], [-6.996, 13.095, 17.206], [-10.824, 18.191, 19.902], [-12.453, 20.729, 19.922], [-4.811, 13.15, 19.908], [-6.428, 15.675, 19.909], [-8.05, 18.199, 19.874], [-9.678, 20.738, 19.886], [-11.286, 23.265, 19.88], [-3.673, 15.67, 19.895], [-5.287, 18.191, 19.912], [-6.904, 20.721, 19.898], [-11.972, 15.672, 19.876], [-13.582, 18.203, 19.909], [-2.505, 18.196, 19.867], [-7.587, 13.135, 19.876], [-9.203, 15.658, 19.882], [-10.56, 16.589, 22.296], [-12.174, 19.12, 22.312], [-4.562, 11.536, 22.298], [-6.181, 14.063, 22.298], [-7.797, 16.594, 22.293], [-9.407, 19.123, 22.285], [-11.025, 21.653, 22.292], [-3.408, 14.068, 22.316], [-5.022, 16.59, 22.314], [-6.64, 19.117, 22.305], [-8.256, 21.648, 22.295], [-13.331, 16.591, 22.296], [-2.252, 16.597, 22.287], [-3.864, 19.119, 22.284], [-8.944, 14.06, 22.288], [-10.29, 14.993, 24.694], [-11.906, 17.521, 24.694], [-4.288, 9.938, 24.694], [-5.904, 12.466, 24.694], [-7.52, 14.993, 24.694], [-9.136, 17.521, 24.694], [-10.751, 20.048, 24.694], [-3.134, 12.466, 24.694], [-4.749, 14.993, 24.694], [-6.365, 17.521, 24.694], [-7.981, 20.048, 24.694], [-9.597, 22.576, 24.694], [-1.979, 14.993, 24.694], [-3.595, 17.521, 24.694], [-5.211, 20.048, 24.694], [-10.598, 18.363, 27.047], [-12.213, 20.891, 27.047], [-4.596, 13.308, 27.047], [-6.212, 15.836, 27.047], [-7.827, 18.363, 27.047], [-9.443, 20.891, 27.047], [-11.059, 23.418, 27.047], [-3.441, 15.836, 27.047], [-5.057, 18.363, 27.047], [-6.673, 20.891, 27.047], [-11.752, 15.836, 27.047], [-13.368, 18.363, 27.047], [-2.287, 18.363, 27.047], [-7.366, 13.308, 27.047], [-8.982, 15.836, 27.047]]}, "structure_relaxed_by_DFT": {"cell_angstrom": [[3.463, 7.583, 0.0], [-10.388, 7.583, 0.0], [0.0, 0.0, 32.547]], "elements": ["Si", "Si", "O", "O", "O", "O", "O", "O", "Si", "Si", "O", "O", "O", "O", "O", "O", "Si", "Si", "O", "O", "Si", "Si", "O", "O", "Si", "Si", "O", "O", "O", "O", "O", "O", "Si", "Si", "O", "O", "O", "O", "O", "O", "Si", "Si", "O", "O", "Si", "Si", "O", "O", "Si", "Si", "O", "O", "O", "O", "O", "O", "Si", "Si", "O", "O", "O", "O", "O", "O", "Si", "Si", "O", "O", "Si", "Si", "O", "O", "Si", "Si", "O", "O", "O", "O", "O", "O", "Si", "Si", "O", "O", "O", "O", "O", "O", "Si", "Si", "O", "O", "Si", "Si", "O", "O", "Ag", "Ag", "Ag", "Ag", "Ag", "Ag", "Ag", "Ag", "Ag", "Ag", "Ag", "Ag", "Ag", "Ag", "Ag", "Ag", "Ag", "Ag", "Ag", "Ag", "Ag", "Ag", "Ag", "Ag", "Ag", "Ag", "Ag", "Ag", "Ag", "Ag", "Ag", "Ag", "Ag", "Ag", "Ag", "Ag", "Ag", "Ag", "Ag", "Ag", "Ag", "Ag", "Ag", "Ag", "Ag", "Ag", "Ag", "Ag", "Ag", "Ag", "Ag", "Ag", "Ag", "Ag", "Ag", "Ag", "Ag", "Ag", "Ag", "Ag"], "positions_angstrom": [[-5.518, 10.136, 6.587], [-2.056, 2.553, 6.587], [-5.874, 11.367, 5.529], [-2.411, 3.784, 5.529], [-0.776, 6.009, 5.5], [-7.701, 6.009, 5.5], [-4.474, 8.885, 6.311], [-1.011, 1.303, 6.311], [-5.589, 12.96, 5.773], [-2.127, 5.378, 5.773], [-6.952, 9.458, 6.882], [-0.026, 9.458, 6.882], [-1.386, 3.483, 7.754], [-4.848, 11.066, 7.754], [-6.877, 13.843, 6.253], [-3.414, 6.26, 6.253], [3.191, 7.64, 7.12], [-3.734, 7.64, 7.12], [1.288, 3.142, 7.768], [-2.175, 10.724, 7.768], [-8.193, 9.394, 7.914], [-1.268, 9.394, 7.914], [-9.209, 8.147, 7.672], [-2.284, 8.147, 7.672], [0.019, 3.789, 8.517], [-3.444, 11.372, 8.517], [0.3, 5.366, 8.651], [-6.625, 5.366, 8.651], [2.214, 7.22, 8.347], [-4.711, 7.22, 8.347], [-7.479, 9.394, 9.36], [-0.554, 9.394, 9.36], [1.39, 6.3, 9.413], [-5.535, 6.3, 9.413], [-0.203, 3.077, 9.958], [-3.666, 10.66, 9.958], [2.387, 5.367, 10.265], [-4.538, 5.367, 10.265], [0.516, 7.231, 10.412], [-6.409, 7.231, 10.412], [-6.932, 8.723, 10.718], [-0.007, 8.723, 10.718], [-5.673, 12.137, 10.861], [-2.21, 4.555, 10.861], [-1.303, 3.244, 11.119], [-4.766, 10.826, 11.119], [-5.673, 9.515, 11.377], [-2.21, 1.932, 11.377], [-6.925, 12.921, 11.508], [-3.463, 5.339, 11.508], [-2.982, 6.818, 11.904], [-6.445, 14.4, 11.907], [-8.077, 8.684, 11.807], [-1.154, 8.687, 11.806], [-0.585, 3.455, 12.57], [-4.05, 11.037, 12.573], [-8.965, 7.785, 12.78], [-2.042, 7.788, 12.777], [-7.745, 12.276, 12.741], [-4.282, 4.694, 12.741], [-1.148, 6.924, 13.826], [-8.073, 6.92, 13.83], [0.544, 1.273, 13.553], [-2.926, 8.854, 13.551], [-0.1, 2.69, 13.91], [-3.565, 10.273, 13.912], [2.111, 6.179, 14.999], [-4.81, 6.176, 15.003], [-8.093, 12.258, 14.323], [-4.628, 4.674, 14.324], [1.014, 3.702, 14.581], [-2.447, 11.282, 14.581], [-1.128, 7.067, 15.452], [-8.057, 7.062, 15.456], [-7.007, 8.298, 15.794], [-0.081, 8.303, 15.789], [-1.325, 2.201, 14.879], [-4.787, 9.785, 14.886], [-6.717, 11.723, 14.992], [-3.249, 4.141, 14.99], [-5.649, 9.186, 16.141], [-2.184, 1.608, 16.137], [-1.13, 5.491, 16.053], [-4.601, 13.07, 16.061], [-4.823, 8.026, 16.957], [2.102, 8.032, 16.958], [-5.788, 10.591, 17.033], [-2.313, 3.012, 17.029], [-5.93, 12.1, 16.373], [-2.457, 4.519, 16.367], [-9.52, 7.591, 15.904], [-2.591, 7.593, 15.904], [-3.97, 6.83, 16.278], [2.949, 6.832, 16.277], [-3.507, 5.519, 17.167], [-6.985, 13.101, 17.167], [-10.862, 18.167, 19.924], [-12.484, 20.702, 19.924], [-4.85, 13.118, 19.918], [-6.47, 15.644, 19.922], [-8.088, 18.173, 19.91], [-9.705, 20.708, 19.933], [-11.32, 23.234, 19.926], [-3.709, 15.64, 19.908], [-5.325, 18.16, 19.891], [-6.939, 20.697, 19.89], [-12.01, 15.648, 19.89], [-13.624, 18.177, 19.9], [-2.547, 18.168, 19.922], [-7.63, 13.11, 19.929], [-9.246, 15.636, 19.923], [-10.565, 16.583, 22.282], [-12.18, 19.113, 22.282], [-4.562, 11.526, 22.277], [-6.18, 14.054, 22.281], [-7.798, 16.585, 22.276], [-9.41, 19.111, 22.275], [-11.029, 21.64, 22.28], [-3.411, 14.059, 22.288], [-5.027, 16.586, 22.281], [-6.64, 19.112, 22.272], [-8.257, 21.641, 22.275], [-13.335, 16.585, 22.272], [-2.257, 16.584, 22.278], [-3.871, 19.108, 22.272], [-8.949, 14.053, 22.278], [-10.268, 15.009, 24.633], [-11.884, 17.537, 24.633], [-4.266, 9.954, 24.633], [-5.882, 12.482, 24.633], [-7.498, 15.009, 24.633], [-9.114, 17.537, 24.633], [-10.73, 20.064, 24.633], [-3.112, 12.482, 24.633], [-4.728, 15.009, 24.633], [-6.344, 17.537, 24.633], [-7.96, 20.064, 24.633], [-9.576, 22.592, 24.633], [-1.958, 15.009, 24.633], [-3.574, 17.537, 24.633], [-5.19, 20.064, 24.633], [-10.576, 18.379, 26.986], [-12.192, 20.907, 26.986], [-4.574, 13.324, 26.986], [-6.19, 15.852, 26.986], [-7.806, 18.379, 26.986], [-9.422, 20.907, 26.986], [-11.038, 23.434, 26.986], [-3.42, 15.852, 26.986], [-5.036, 18.379, 26.986], [-6.652, 20.907, 26.986], [-11.73, 15.852, 26.986], [-13.346, 18.379, 26.986], [-2.266, 18.379, 26.986], [-7.344, 13.324, 26.986], [-8.96, 15.852, 26.986]]}, "notes_on_the_results": {"warnings": ["The face's reconstructions come from short searches, so the film or the bare face may prefer yet another."], "why_null": "Values of ceramic_surface_energy_mean_of_both_faces_J_per_m2 that aren't known to be sound are left out."}, "run_times": ["search of a film's placings with PET-MAD (156 atoms): 92 s on 16 vCPUs (AMD EPYC).", "r²SCAN+rVV10 relaxation of a slab, 5 runs (60 to 156 atoms): 54 to 478 s each on 16 vCPUs (AMD EPYC, Intel Xeon).", "r²SCAN+rVV10 single point of a bare slab, 2 runs (96 atoms): 28 to 94 s each on 16 vCPUs (Intel Xeon).", "r²SCAN+rVV10 single point of a bare film in the DFT code, 2 runs (60 atoms): 43 to 59 s each on 16 vCPUs (Intel Xeon).", "r²SCAN+rVV10 single point of a joined cell, 2 runs (156 atoms): 242 to 335 s each on 16 vCPUs (Intel Xeon).", "r²SCAN+rVV10 single point of a crystal (12 atoms): 40 s on 16 vCPUs (Intel Xeon).", "HSE06 single point of a crystal (12 atoms): 16 s on 16 vCPUs (Intel Xeon).", "search of a film's placings with PET-MAD (156 atoms): 99 s on 16 vCPUs (AMD EPYC).", "r²SCAN+rVV10 relaxation of a joined cell (156 atoms): 386 s on 16 vCPUs (Intel Xeon).", "r²SCAN+rVV10 relaxation of a bare slab, 2 runs (96 atoms): 67 to 88 s each on 16 vCPUs (Intel Xeon).", "r²SCAN+rVV10 relaxation of a bare film in the DFT code, 2 runs (60 atoms): 56 to 152 s each on 16 vCPUs (AMD EPYC, Intel Xeon)."]}